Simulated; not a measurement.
{"formula": "GaSnS2", "space_group": "I4/mcm", "property": "band gap", "method": {"name": "HSE06, without phonons or spin–orbit coupling, but for the values that name the coupling", "program": "dft", "known_error": "In our tests HSE06 closed several narrow gaps, of up to 0.3 eV, and an optical one of 0.75 eV. A zero can also be false where the real crystal has a lower symmetry."}, "notes": ["The calculation keeps the crystal's symmetry, so it could miss a gap that needs orbitals or charges to order, or atoms to pair."], "structure": {"cell": {"a": 7.84, "c": 6.265}, "sites": [["Ga", "4b", 0, 0.5, 0.25], ["Sn", "4c", 0, 0, 0], ["S", "8h", 0.1539, 0.6539, 0]], "relaxed_in": "r²SCAN", "starting_structure": "a calculated one from the Alexandria database"}, "values": {"band_gap_eV": 0.0, "band_gap_with_spin_orbit_eV": 0.0}, "ground_state": {"method": "r²SCAN", "program": "dft", "energy_above_hull_meV_per_atom": 116, "band_gap_eV": 0.0, "band_gap_with_spin_orbit_eV": 0.0, "magnetic_order": "none"}, "notes_on_the_results": {"notes": ["When HSE06 is made self-consistent with spin–orbit coupling, there is still no gap."]}, "run_times": {"this_property": ["HSE06 single point with band energies (8 atoms, 5×5×5 k-mesh, bands at 6 k-points): 19 s on 16 vCPUs (AMD EPYC).", "r²SCAN+SOC single point with band energies (8 atoms, 192 k-points, with a search for the band edges over many further k-points): 8 s on 16 vCPUs (AMD EPYC).", "HSE06+SOC single point with band energies (8 atoms, 5×5×5 k-mesh, bands at 2 k-points): 2.9 min on 16 vCPUs (AMD EPYC).", "Together these used 53 vCPU-minutes."]}}